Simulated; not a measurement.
{"formula": "Ta3MnGa2C2", "space_group": "P3m1", "property": "magnetocrystalline anisotropy and orbital moments", "method": {"name": "r²SCAN with spin–orbit coupling, in the projected form, by second variation, summed by tetrahedra", "program": "dft", "known_error": "On 20 ferromagnetic metals in our tests, given their measured structures and orders, it had the measured easy direction for 16 and the anisotropy constant within a factor of two for 10, but another order can reverse its sign. r²SCAN has no unique form for spins that can tilt. On 60 random magnets with small cells, in the DFT code but with smearing, older PAW data and coarser k-meshes, the spin–orbit part in its multicollinear form, which we trust less, differed from the projected form's by a median of 21%, and had the other sign for 6. In the projected form, second variation came within 10% of self-consistent runs for 56 of the 58 of those that had both."}, "notes": ["The anisotropy field is 2K/M, the magnetic hardness is √(K/μ₀M²), and the bound on the energy product is for a coercivity as large as that field.", "With so heavy an element, second variation can be a third off a self-consistent result.", "The anisotropy is for 0 K, and includes the dipolar energy. We haven't tested the orbital moments against measurements.", "An element's sites are numbered as they come in the structure.", "The remaining notes are on the crystal's structure and ground state.", "r²SCAN can give a metal moments that are too large, or that the real one lacks, and can choose the wrong order."], "caution": "The crystal's structure or ground state is in some doubt; see the notes after the results.", "values": {"anisotropy_constant_MJ_per_m3": 0.4, "anisotropy_energy_meV_per_magnetic_atom": 0.27, "easy_axis": "c", "direction_is_clear_of_the_k_point_error": true, "anisotropy_field_T": 3.2, "magnetic_hardness_parameter": 2.24, "bound_on_the_energy_product_kJ_per_m3": 20, "spin_magnetisation_T": 0.32, "orbital_moments_μB": {"spins along c": {"Ta1": 0.023, "Mn": 0.052, "Ga1": 0.0, "C2": 0.007}, "spins along a": {"Ta1": 0.005, "Mn": 0.055, "Ga1": -0.002, "C2": -0.001}}}, "structure": {"cell": {"a": 3.097, "c": 13.183}, "sites": [["Ta", "1a", 0, 0, 0], ["Ta", "1a", 0, 0, 0.3293], ["Ta", "1b", "1/3", "2/3", 0.5167], ["Mn", "1b", "1/3", "2/3", 0.8294], ["Ga", "1a", 0, 0, 0.6805], ["Ga", "1b", "1/3", "2/3", 0.1651], ["C", "1c", "2/3", "1/3", 0.423], ["C", "1c", "2/3", "1/3", 0.9107]], "relaxed_in": "r²SCAN", "starting_structure": "a calculated one from the Open Quantum Materials Database"}, "ground_state": {"method": "r²SCAN", "program": "dft", "energy_above_hull_meV_per_atom": 90, "magnetic_order": "ferromagnetic", "kind_of_order_is_decided_in_this_method": false}, "notes_on_the_results": {"notes": ["Spin–orbit coupling is added to the collinear state by second variation. In r²SCAN the spin moments within atomic spheres are Mn 2.91, Ga1 −0.07, C2 −0.10 μB.", "The easy axis is c. Spins at right angles to it, along a, cost 0.275 meV per magnetic atom more, so K = 0.40 MJ/m³, to within about 0.06 from the k-points and how they are summed.", "In meV per magnetic atom, the energy along a less that along c is made of +0.336 from spin–orbit coupling in second variation with smearing, +0.047 from removing the smearing and −0.108 from the dipolar fields between the atoms (without a sample's shape). Half the change in each element's spin–orbit energy is Ta −0.027, Mn +0.218, Ga −0.065, C +0.003. That splits what two elements cause together equally between them, and would add up to the first part if second order were exact. Here the shares add up to +0.129, which is far from it, so they are at best a rough guide to which element causes the anisotropy.", "Orbital moments are means over a site's atoms, projected on orthogonalised (Löwdin) atomic orbitals, in second variation, and positive where parallel to the atom's spin.", "The dipolar part is summed over the spin density of the run without spin–orbit coupling. It leaves out each atom's field on itself, taking an atom to be all the points that lie nearest to it. With touching spheres as the atoms, it would be −0.104 meV per magnetic atom, in place of −0.108.", "In its projected form, r²SCAN sees the spin density only along the direction that is being tested, so a tilt of the spins away from that direction has no exchange field.", "By the DFT code's own check, second variation's spin–orbit part may be off even in sign, through terms of higher order in the coupling or too coarse a k-mesh.", "The finest k-mesh has 11,664 points. The directions' energies are summed on it by tetrahedra, which have no smearing but converge more slowly with the k-mesh. The density, the spin and orbital moments and the elements' shares have a Gaussian smearing of 0.1 eV. The PAW data and the cutoff, of 528 eV, are the defaults of the DFT code.", "The remaining notes are on the crystal's structure and ground state.", "The magnetic order is undecided, since the lowest states are too close to rank with confidence."]}, "run_times": {"this_property": ["r²SCAN single point (8 atoms, 432 k-points, spin-polarised): 41 s on 4 vCPUs (Intel Xeon).", "NumPy and SciPy, dipolar sum over the spin density: 4 s on 4 vCPUs (Intel Xeon).", "r²SCAN single point with force-theorem magnetic anisotropy, continued from the converged state, 2 runs (8 atoms, 432 k-points, spin-polarised): 8.8 min (3,456-point k-mesh for the non-self-consistent bands) and 19 min (11,664-point k-mesh for the non-self-consistent bands) on 4 vCPUs (Intel Xeon).", "Together these used 1.9 vCPU-hours."]}}